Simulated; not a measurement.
{"formula": "TiSnGeO6", "space_group": "P-31c", "property": "band gap under pressure", "method": {"name": "r²SCAN, from cells of slightly less and more volume with the shape and atoms relaxed, at 0 K", "program": "dft", "known_error": "In our tests of r²SCAN on nine mostly stiff crystals without moments, the gap's dE/d ln V was on average 1.0 eV from the measured one and its dE/dP 7 meV per GPa, though a soft crystal's error per GPa can be many times that."}, "notes": ["The slopes leave out spin–orbit coupling, which can change them.", "The remaining notes are on the crystal's structure and ground state.", "The gap in r²SCAN is typically 20 to 30% too narrow, by our tests."], "structure": {"cell": {"a": 4.95, "c": 8.871}, "sites": [["Ti", "2c", "1/3", "2/3", 0.25], ["Sn", "2b", 0, 0, 0], ["Ge", "2d", "2/3", "1/3", 0.25], ["O", "12i", 0.0093, 0.3528, 0.6331]], "relaxed_in": "r²SCAN", "starting_structure": "a calculated one from the Alexandria database"}, "values": {"gap_slope_with_pressure_meV_per_GPa": 20.3, "gap_slope_with_log_volume_eV": -4.5, "least_direct_gap_slope_with_log_volume_eV": -5.04, "hydrostatic_bulk_modulus_GPa": 222}, "ground_state": {"method": "r²SCAN", "program": "dft", "energy_above_hull_meV_per_atom": 63, "band_gap_eV": 2.92, "band_gap_with_spin_orbit_eV": 2.92, "magnetic_order": "none"}, "notes_on_the_results": {"notes": ["With 2% less and more volume (steps of 0.02 in ln V), and the shape and atoms relaxed, the pressure changes by +4.65 and −4.23 GPa, which is a bulk modulus of 222 GPa. Each 1% of volume changes a by 0.27% and c by 0.45%.", "The r²SCAN gap changes by +87 meV when squeezed and by −93 meV when stretched, so dE/d ln V is −4.50 eV and dE/dP is 20.3 meV per GPa.", "The least direct gap changes by +97 meV when squeezed and by −104 meV when stretched, so its dE/d ln V is −5.04 eV and its dE/dP is 22.7 meV per GPa."]}, "run_times": {"this_property": ["r²SCAN relaxation in a fixed cell, 5 runs (18 atoms, 320 k-points): from 10 s (1 step) to 22 s (3 steps) on 16 vCPUs (Intel Xeon), summing to 75 s.", "r²SCAN single point with band energies, 3 runs (18 atoms, 75 k-points, bands at 29 k-points): 7 to 16 s each on 4 vCPUs, summing to 39 s.", "Together these used 23 vCPU-minutes."]}}